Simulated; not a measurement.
{"formula": "Sr3Al2NbO9", "space_group": "P-3m1", "property": "surface energy and work function", "of": {"face": "(0 0 0 1)", "terminations": ["half a plane of Nb, with SrO3 at 1.16 Å beneath it as cut", "half a plane of Nb, with SrO3 at 1.16 Å beneath it as cut"]}, "method": {"name": "r²SCAN on a slab", "program": "dft", "known_error": "In our r²SCAN tests on four faces of Fe and Ni, work functions were 0.25 to 1.0 eV too low, and Fe's mean surface energy matched measurement; other magnets' are untested."}, "notes": ["The slab was started in the crystal's magnetic order, and no other was tried at the face.", "The surface stress is rough: in our test on one face of a metal, it went from 0.8 to 1.9 N/m with the mesh and the thickness.", "The cut leaves half of one plane on each side, and a face that ends in a whole plane can have very different values.", "The cut breaks 23.3 Sr–O (2.80 Å) and 11.6 Nb–O (1.98 Å) bonds per nm², for the two new faces together.", "The slab's two sides end in the same planes, but their atoms may lie differently, so its energy and stress are their means, and any pair of numbers has one for each.", "The slab is bare and stoichiometric. A learned potential (PET-OMat) chose its cut and starting positions, from which r²SCAN relaxed it. A reconstruction may have been missed, and no other thickness was tried.", "The remaining notes are on the crystal's structure and ground state.", "r²SCAN can give a metal moments that are too large, or that the real one lacks, and can choose the wrong order."], "caution": "Some of these results are doubtful; see the notes after them.", "values": {"mean_surface_energy_J_per_m2": 1.72, "work_function_eV": [7.35, 4.33], "mean_tensile_surface_stress_averaged_over_directions_N_per_m": 0.3, "outer_atoms_move_out_from_slab_middle_A": [{"Nb": 0.18}, {"Nb": 0.74}]}, "structure": {"cell": {"a": 5.453, "c": 6.724}, "sites": [["Sr", "1a", 0, 0, 0], ["Sr", "2d", "1/3", "2/3", 0.3239], ["Al", "2d", "1/3", "2/3", 0.8394], ["Nb", "1b", 0, 0, 0.5], ["O", "3e", 0.5, 0, 0], ["O", "6i", 0.1701, 0.8299, 0.671]], "relaxed_in": "r²SCAN", "starting_structure": "a calculated one from the Alexandria database", "slab": {"atoms": 60, "thickness_A": 13.4, "surface_cell": {"a": 5.45, "b": 9.45, "gamma": 90.0}}}, "ground_state": {"method": "r²SCAN", "program": "dft", "energy_above_hull_meV_per_atom": 36, "magnetic_order": "antiferromagnetic", "kind_of_order_is_decided_in_this_method": false}, "notes_on_the_results": {"notes": ["Relaxing forms new O–O bonds of 1.53 Å.", "It moves O atoms by up to 2.7 Å, so the values are of a face that has rearranged, and may no longer end as it was cut.", "Another cut of this face gives 1.94 J/m², as the mean of its two sides.", "Another cut of this face gives 1.79 J/m², as the mean of its two sides.", "The remaining notes are on the crystal's structure and ground state.", "The magnetic order is undecided, since the lowest states are too close to rank with confidence.", "The ground state's Fermi level lies about 0.3 eV below a gap of about 3.4 eV, with 2 holes between them for every 30 atoms. The crystal's carriers and moments are those of holes in its anions' p bands. A functional without exact exchange spreads such holes too far, and so can a hybrid on the same symmetric structure. A real crystal would probably trap them, on single anions or in bonds between two, and not be a magnetic metal."]}, "run_times": {"this_property": ["The learned potential PET-OMat, first guess at the structure, which DFT may not use (30 atoms): 10 s on 4 vCPUs (AMD EPYC).", "The learned potential PET-OMat, screening and relaxations of candidate slabs, 4 runs: from 2.4 min (at most 96 atoms, 1 face) to 16 min (at most 200 atoms, 7 faces) on 16 vCPUs (AMD EPYC), summing to 27 min.", "r²SCAN relaxation in a fixed cell, 5 runs (spin-polarised, cell with vacuum): from 58 s (30 atoms, 49 k-points, 9 steps) to 26 min (60 atoms, 28 k-points, 21 steps) on 16 vCPUs, summing to 41 min.", "r²SCAN single point, 9 runs (spin-polarised): from 17 s (30 atoms, 100 k-points, cell with vacuum) to 8.0 min (90 atoms, 50 k-points, cell with vacuum) on 16 vCPUs, summing to 32 min.", "Together these used 27 vCPU-hours.", "These runs were for 5 cuts of its faces together."]}}